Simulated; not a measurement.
{"formula": "AgAuSe4", "space_group": "P2_1/m", "property": "plasma frequency and Fermi velocity", "method": {"name": "r²SCAN+rVV10", "program": "The DFT code and BoltzTraP2 26.3.1", "known_error": "In our tests on 28 metals, its plasma frequencies missed the measured ones by 13% in the median and were mostly too high, most of all in the magnets Fe and FeSn, at 1.7 and 2.6 times the measured."}, "notes": ["The remaining notes are on the crystal's structure and ground state.", "The ground state's two gaps alone don't show whether spin–orbit coupling has inverted the bands.", "r²SCAN+rVV10 puts Cu's and Ag's filled d levels too high, so such a compound's gap is typically 0.6 to 1.1 eV too narrow, and can close."], "caution": "Some of these results are doubtful; see the notes after them.", "structure": {"cell": {"a": 4.312, "b": 7.682, "c": 8.458, "beta": 93.61}, "sites": [["Ag", "2e", 0.4818, 0.25, 0.6525], ["Au", "2a", 0, 0, 0], ["Se", "2e", 0.3473, 0.25, 0.9485], ["Se", "2e", 0.403, 0.25, 0.3466], ["Se", "4f", 0.0609, 0.007, 0.2954]], "relaxed_in": "r²SCAN+rVV10", "starting_structure": "a calculated one, made by putting other elements into a structure from the Materials Project or the Crystallography Open Database and relaxing it with the learned potential PET-OMat"}, "values": {"plasma_frequency_eV": null, "rms_fermi_velocity_1e5_m_per_s": null, "resistivity_times_mean_free_path_1e-16_ohm_m2": null}, "ground_state": {"method": "r²SCAN+rVV10", "program": "dft", "energy_above_hull_meV_per_atom": 0, "magnetic_order": "none"}, "notes_on_the_results": {"notes": ["BoltzTraP2 interpolated the bands from 1573 irreducible k-points. The sums over the Fermi surface are at 300 K, without spin–orbit coupling. The plasma frequency is Drude's, unscreened. All electrons are taken to have one mean free path λ, which isn't calculated. Correlations that make electrons heavier are left out. The figures below failed a check, so they are only a guide, and aren't given as values.", "The plasma frequency is 0.23 eV at 14° from c, 0.16 along b and 0.15 at 14° from the normal to the bc plane, with a root mean square of 0.18. The root-mean-square velocity is 2.04 × 10⁵ m/s. On their own k-mesh, these sums have 0.007 states per eV and atom at the Fermi level.", "The resistivity times λ is 2300 × 10⁻¹⁶ Ω m² at 18° from c, 3700 along b and 4600 at 18° from the normal to the bc plane, with a harmonic mean of 3300. A product of over 999 isn't given as a value, since it is only rough, and the k-mesh's noise can make it far too low.", "With under 0.02 states per eV and atom at the Fermi level the sums are unsure, since the k-meshes may miss or misjudge such small pockets of carriers. The valence and conduction bands overlap by next to nothing, if at all, so the number of carriers depends strongly on the temperature.", "A plasma frequency under 0.2 eV may be mostly the k-mesh's noise."]}, "run_times": {"this_property": ["r²SCAN+rVV10 single point with band energies, 8 runs (12 atoms, 168 k-points): from 19 s (bands at 84 k-points) to 61 s (bands at 787 k-points) on 16 vCPUs, summing to 4.4 min.", "BoltzTraP2, band interpolation and Boltzmann transport, 4 runs (12 atoms, 4 bands): from 2 s (84 irreducible k-points) to 11 s (1,573 irreducible k-points) on 4 vCPUs (AMD EPYC), summing to 18 s.", "Together these used 71 vCPU-minutes."]}}